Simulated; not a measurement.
{"series": "Responses to fields and strains: Hf0.5Zr0.5O2 with n Mn on cation sites and n anion vacancies, in a cell of 32 formula units, stress-free", "what_changes": "the number n", "about": "These values are gathered from the members' own records, and the series may have further members that aren't given here. A pair of members is compared in the methods that have both. The methods disagree on it if two put it in opposite orders, each by more than any stated margin, and it's otherwise too close to tell if one is within that margin. Signs are counted likewise. A percentage is null where the mean size is within the margin. Agreement between methods doesn't show that they're right.", "quantities": [{"quantity": "the polar phase's mean static permittivity", "methods_and_checks": ["DFT, for one domain at 0 K, from structures that the learned potential PET-MAD proposed. Each functional has its own relaxations. Against measurements, the static permittivity of stress-free cells in r²SCAN+rVV10 had errors of −31 to +145% (8 values) in HfO2 and its alloys and −11 to +27% (6 values) in ZrO2 and its alloys."], "members": [{"member": "n = 0 (Hf16Zr16O64)", "r²SCAN+rVV10": 22.9, "r²SCAN": 23.6, "PBEsol": 24.2, "LDA": 22.7, "HSE06": 22.7}, {"member": "n = 1 (Zr16Hf15MnO63)", "r²SCAN+rVV10": 22.9, "r²SCAN": 23.6, "PBEsol": 24.3, "LDA": 22.9, "HSE06": 22.7}, {"member": "n = 2 (Hf15Zr15Mn2O62)", "r²SCAN+rVV10": 22.6, "r²SCAN": 23.3, "PBEsol": 24.1, "LDA": 22.9, "HSE06": 22.4}, {"member": "n = 3 (Zr15Hf14Mn3O61)", "note": "Its own record lists a doubt. In LDA the polar phase's gap is under 0.6 eV, where a functional's error in the gap can weigh heavily on the responses.", "r²SCAN+rVV10": 24.5, "r²SCAN": 24.9, "PBEsol": 25.8, "LDA": 25.4, "HSE06": 24.5}], "agreement": {"margin": 0.2, "all methods": {"on_each_member's_sign": {"agree": 4, "disagree": 0}, "on_each_pair's_order": {"agree": 3, "disagree": 0, "too_close_to_tell": 3}}, "r²SCAN against r²SCAN+rVV10": {"on_each_member's_sign": {"agree": 4, "disagree": 0}, "on_each_pair's_order": {"agree": 5, "disagree": 0, "too_close_to_tell": 1}, "mean_difference": 0.625, "mean_absolute_difference_as_percent_of_the_mean_size": 2.7, "mean_absolute_difference_in_changes_between_members_as_percent_of_their_mean_size": 15.8}, "PBEsol against r²SCAN+rVV10": {"on_each_member's_sign": {"agree": 4, "disagree": 0}, "on_each_pair's_order": {"agree": 3, "disagree": 0, "too_close_to_tell": 3}, "mean_difference": 1.38, "mean_absolute_difference_as_percent_of_the_mean_size": 5.9, "mean_absolute_difference_in_changes_between_members_as_percent_of_their_mean_size": 12.3}, "LDA against r²SCAN+rVV10": {"on_each_member's_sign": {"agree": 4, "disagree": 0}, "on_each_pair's_order": {"agree": 3, "disagree": 0, "too_close_to_tell": 3}, "mean_difference": 0.25, "mean_absolute_difference_as_percent_of_the_mean_size": 1.5, "mean_absolute_difference_in_changes_between_members_as_percent_of_their_mean_size": 63.2}, "HSE06 against r²SCAN+rVV10": {"on_each_member's_sign": {"agree": 4, "disagree": 0}, "on_each_pair's_order": {"agree": 5, "disagree": 0, "too_close_to_tell": 1}, "mean_difference": -0.15, "mean_absolute_difference_as_percent_of_the_mean_size": 0.6, "mean_absolute_difference_in_changes_between_members_as_percent_of_their_mean_size": 10.5}}}, {"quantity": "the polar phase's e33, in C/m²", "methods_and_checks": ["DFT, for one domain at 0 K, from structures that the learned potential PET-MAD proposed. Each functional has its own relaxations. Signs are for an axis along the polarisation, as counted from the fluorite structure. This quantity wasn't checked against measurements in HfO2 or ZrO2."], "members": [{"member": "n = 0 (Hf16Zr16O64)", "r²SCAN+rVV10": -1.52, "r²SCAN": -1.37, "PBEsol": -1.44, "LDA": -1.61, "HSE06": -1.35}, {"member": "n = 1 (Zr16Hf15MnO63)", "r²SCAN+rVV10": -1.35, "r²SCAN": -1.2, "PBEsol": -1.3, "LDA": -1.48, "HSE06": -1.16}, {"member": "n = 2 (Hf15Zr15Mn2O62)", "r²SCAN": -1.03, "PBEsol": -1.16, "LDA": -1.35, "HSE06": -0.99}, {"member": "n = 3 (Zr15Hf14Mn3O61)", "note": "Its own record lists a doubt. In LDA the polar phase's gap is under 0.6 eV, where a functional's error in the gap can weigh heavily on the responses.", "r²SCAN": -0.94, "PBEsol": -1.05, "LDA": -1.26, "HSE06": -0.79}]}, {"quantity": "the polar phase's d33 with its plane clamped, in pm/V", "methods_and_checks": ["DFT, for one domain at 0 K, from structures that the learned potential PET-MAD proposed. Each functional has its own relaxations. Signs are for an axis along the polarisation, as counted from the fluorite structure. This quantity wasn't checked against measurements in HfO2 or ZrO2."], "members": [{"member": "n = 0 (Hf16Zr16O64)", "r²SCAN+rVV10": -3.88, "r²SCAN": -3.48, "PBEsol": -3.82, "LDA": -4.16, "HSE06": -3.32}, {"member": "n = 1 (Zr16Hf15MnO63)", "r²SCAN+rVV10": -3.51, "r²SCAN": -3.11, "PBEsol": -3.52, "LDA": -3.88, "HSE06": -2.93}, {"member": "n = 2 (Hf15Zr15Mn2O62)", "r²SCAN": -2.72, "PBEsol": -3.22, "LDA": -3.59, "HSE06": -2.55}, {"member": "n = 3 (Zr15Hf14Mn3O61)", "note": "Its own record lists a doubt. In LDA the polar phase's gap is under 0.6 eV, where a functional's error in the gap can weigh heavily on the responses.", "r²SCAN": -2.54, "PBEsol": -2.95, "LDA": -3.25, "HSE06": -2.02}]}, {"quantity": "the tetragonal phase's mean static permittivity", "methods_and_checks": ["DFT, for one domain at 0 K, from structures that the learned potential PET-MAD proposed. Each functional has its own relaxations. Against measurements, the static permittivity of stress-free cells in r²SCAN+rVV10 had errors of −31 to +145% (8 values) in HfO2 and its alloys and −11 to +27% (6 values) in ZrO2 and its alloys."], "members": [{"member": "n = 0 (Hf16Zr16O64)", "r²SCAN+rVV10": 60.2, "r²SCAN": 77.3, "PBEsol": 63.4, "LDA": 46.2, "HSE06": 62.9}, {"member": "n = 1 (Zr16Hf15MnO63)", "r²SCAN+rVV10": 60.4, "r²SCAN": 68.8, "PBEsol": 67.7, "LDA": 45.4, "HSE06": 63.6}, {"member": "n = 2 (Hf15Zr15Mn2O62)", "r²SCAN+rVV10": 41.1, "r²SCAN": 46.6, "PBEsol": 45.3, "LDA": 39.0, "HSE06": 44.0}, {"member": "n = 3 (Zr15Hf14Mn3O61)", "note": "In every method the tetragonal cell has distorted with the cell's own period, and only 39 to 44% of the Hf and Zr that could have eight bonds keep them. That can halve its permittivity. The tetragonal phase's ions don't respond linearly to fields of ±1 MV/cm in r²SCAN+rVV10, so its linear values may hold only for much smaller ones.", "r²SCAN+rVV10": 31.2, "r²SCAN": 35.5, "PBEsol": 36.0, "LDA": 29.2, "HSE06": 32.0}], "agreement": {"margin": 0.5, "all methods": {"on_each_member's_sign": {"agree": 4, "disagree": 0}, "on_each_pair's_order": {"agree": 5, "disagree": 1}}, "r²SCAN against r²SCAN+rVV10": {"on_each_member's_sign": {"agree": 4, "disagree": 0}, "on_each_pair's_order": {"agree": 5, "disagree": 0, "too_close_to_tell": 1}, "mean_difference": 8.82, "mean_absolute_difference_as_percent_of_the_mean_size": 18.3, "mean_absolute_difference_in_changes_between_members_as_percent_of_their_mean_size": 38.7}, "PBEsol against r²SCAN+rVV10": {"on_each_member's_sign": {"agree": 4, "disagree": 0}, "on_each_pair's_order": {"agree": 5, "disagree": 0, "too_close_to_tell": 1}, "mean_difference": 4.87, "mean_absolute_difference_as_percent_of_the_mean_size": 10.1, "mean_absolute_difference_in_changes_between_members_as_percent_of_their_mean_size": 12.1}, "LDA against r²SCAN+rVV10": {"on_each_member's_sign": {"agree": 4, "disagree": 0}, "on_each_pair's_order": {"agree": 5, "disagree": 0, "too_close_to_tell": 1}, "mean_difference": -8.28, "mean_absolute_difference_as_percent_of_the_mean_size": 17.2, "mean_absolute_difference_in_changes_between_members_as_percent_of_their_mean_size": 47.7}, "HSE06 against r²SCAN+rVV10": {"on_each_member's_sign": {"agree": 4, "disagree": 0}, "on_each_pair's_order": {"agree": 5, "disagree": 0, "too_close_to_tell": 1}, "mean_difference": 2.4, "mean_absolute_difference_as_percent_of_the_mean_size": 5.0, "mean_absolute_difference_in_changes_between_members_as_percent_of_their_mean_size": 6.9}}}, {"quantity": "the monoclinic phase's mean static permittivity", "methods_and_checks": ["DFT, for one domain at 0 K, from structures that the learned potential PET-MAD proposed. Each functional has its own relaxations. Against measurements, the static permittivity of stress-free cells in r²SCAN+rVV10 had errors of −31 to +145% (8 values) in HfO2 and its alloys and −11 to +27% (6 values) in ZrO2 and its alloys."], "members": [{"member": "n = 0 (Hf16Zr16O64)", "r²SCAN+rVV10": 18.5, "r²SCAN": 18.8, "PBEsol": 19.4, "LDA": 18.5, "HSE06": 18.1}, {"member": "n = 1 (Zr16Hf15MnO63)", "r²SCAN+rVV10": 18.3, "r²SCAN": 18.7, "PBEsol": 19.3, "LDA": 18.3, "HSE06": 18.0}, {"member": "n = 2 (Hf15Zr15Mn2O62)", "r²SCAN+rVV10": 18.0, "r²SCAN": 18.5, "PBEsol": 19.1, "LDA": 18.2, "HSE06": 17.7}, {"member": "n = 3 (Zr15Hf14Mn3O61)", "r²SCAN+rVV10": 17.9, "r²SCAN": 18.3, "PBEsol": 19.0, "LDA": 18.1, "HSE06": 17.6}], "agreement": {"margin": 0.2, "all methods": {"on_each_member's_sign": {"agree": 4, "disagree": 0}, "on_each_pair's_order": {"agree": 2, "disagree": 0, "too_close_to_tell": 4}}, "r²SCAN against r²SCAN+rVV10": {"on_each_member's_sign": {"agree": 4, "disagree": 0}, "on_each_pair's_order": {"agree": 3, "disagree": 0, "too_close_to_tell": 3}, "mean_difference": 0.4, "mean_absolute_difference_as_percent_of_the_mean_size": 2.2, "mean_absolute_difference_in_changes_between_members_as_percent_of_their_mean_size": 28.6}, "PBEsol against r²SCAN+rVV10": {"on_each_member's_sign": {"agree": 4, "disagree": 0}, "on_each_pair's_order": {"agree": 3, "disagree": 0, "too_close_to_tell": 3}, "mean_difference": 1.03, "mean_absolute_difference_as_percent_of_the_mean_size": 5.6, "mean_absolute_difference_in_changes_between_members_as_percent_of_their_mean_size": 33.3}, "LDA against r²SCAN+rVV10": {"on_each_member's_sign": {"agree": 4, "disagree": 0}, "on_each_pair's_order": {"agree": 2, "disagree": 0, "too_close_to_tell": 4}, "mean_difference": 0.1, "mean_absolute_difference_as_percent_of_the_mean_size": 0.6, "mean_absolute_difference_in_changes_between_members_as_percent_of_their_mean_size": 38.1}, "HSE06 against r²SCAN+rVV10": {"on_each_member's_sign": {"agree": 4, "disagree": 0}, "on_each_pair's_order": {"agree": 4, "disagree": 0, "too_close_to_tell": 2}, "mean_difference": -0.325, "mean_absolute_difference_as_percent_of_the_mean_size": 1.8, "mean_absolute_difference_in_changes_between_members_as_percent_of_their_mean_size": 14.3}}}]}